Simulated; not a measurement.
{"reaction": "Mo(EtCp)(CO)2(NO) → Mo(CO)2(NO) + EtCp", "what": "Loss of EtCp from dicarbonyl(ethylcyclopentadienyl)(nitrosyl)molybdenum as a radical, in the gas", "ligands": {"EtCp": "ethylcyclopentadienyl", "CO": "carbonyl", "NO": "nitrosyl"}, "about": "Each species is calculated as one uncharged molecule in vacuum, in its lowest form found, whatever its form in a real solid, liquid or vapour. Molecules are chosen to fill series, and some have never been made.", "series": ["Loss of X from Mo(CO)2(NO)X as a radical, in the gas"], "method": {"program": "The DFT code, in Gaussian basis sets, with all electrons and scalar relativity (X2C).", "structures": "Shapes, conformers and spins were searched with the learned potential OrbMol-v2. The lowest few of each spin were then relaxed in PBE0-D3(BJ), which also gave the harmonic vibrations. That used x2c-TZVPPall on C and H, and the energies' basis on other atoms.", "energies": "Single points on those structures, each with a search for lower electronic states, in x2c-TZVPPall (quadruple zeta from K on) with added diffuse functions, and with no counterpoise correction. Open shells are unrestricted, and so is a singlet where that lowers it. Each species has the spin that is lowest in ωB97M-V, which is the main method. ωB97M(2) is a double hybrid. Its second-order term can fail badly for a partly filled d shell, above all in the first row.", "CCSD(T)": "On restricted Hartree–Fock orbitals, in x2c-TZVPPall, plus MP2's change on going to x2c-QZVPPall with added diffuse functions. Hf to Hg instead have cc-pwCVTZ-PP and cc-pwCVQZ-PP, with core potentials. The valence is correlated, with any shells just under it, and the rest is frozen. It isn't extrapolated to a complete basis. Where CCSD(T)'s reference wasn't Hartree–Fock's lowest determinant, both runs of MP2 kept that reference, by maximum overlap. ", "thermal_terms": "An ideal gas at 1 bar, of rigid rotors with PBE0-D3(BJ)'s unscaled harmonic vibrations. The entropy of modes under about 100 cm⁻¹ is damped by Grimme's formula. Only one conformer counts, so entropies and free energies of floppy molecules are rough. All the methods share these terms, and the spin–orbit shift.", "charges_and_bond_orders": "Intrinsic charges and spin populations come from the DFT code's own form of intrinsic atomic orbitals, and bond orders are Wiberg–Mayer indices in similar orbitals.", "spin_orbit_coupling": "Its shift is that of self-consistent two-component PBE0, in a triple-zeta basis with spin–orbit core potentials on heavy atoms. A light degenerate radical has its first-order lowering instead, and a free F, Cl or Br atom has its hydride's shift plus that lowering (an atom's from the DFT code's built-in PBE atom)."}, "check_against_measurements": "This reaction counts as unchecked, as the check had too few cases like it. On 30 measured transition metals' bond enthalpies (nearly all to F, Cl or methyl, and none of them to Zr or Hf), ωB97M-V is off by a mean of 18 kJ/mol (4.8%), and passes the marks that were set beforehand.", "check_of_the_search": "Of 139 random reactions that were searched again, with 2.5 times the effort and other random starts, 0 of 263 species and 2 of 32 saddles came out over 4 kJ/mol lower. The largest fall in a barrier was 41 kJ/mol (13%). The reaction enthalpies moved by a mean of 0.1 kJ/mol (0.04%). That leaves out 1 whose repeat hadn't ended.", "doubts": ["Some of these results are doubtful; see the notes after them."], "products_less_reactants": {"enthalpy_at_298_K_kJ_per_mol": {"ωB97M-V": 498.5, "PBE0-D3(BJ)": 479.2, "r²SCAN-D4": 465.7, "ωB97M(2)": 537.6, "CCSD(T)": 517.5}, "agreement": "The 5 values agree on its sign. They span 72 kJ/mol, or 14% of ωB97M-V's.", "its_parts_kJ_per_mol": {"ωB97M-V electronic energy": 514.1, "spin–orbit shift": -0.4, "PBE0-D3(BJ) zero-point energy": -17.8, "heating to 298 K": 2.6}, "PBE0-D3(BJ)_entropy_at_298_K_J_per_mol_K": 216, "ωB97M-V_Gibbs_energy_at_1_bar_kJ_per_mol": {"298 K": 434, "500 K": 388, "700 K": 342}, "D3(BJ)_dispersion's_part_of_PBE0's_value_kJ_per_mol": 22.1}, "the_broken_bond_in_PBE0-D3(BJ)": {"ligand": "EtCp", "binds": "by 5 of its 5 possible donor atoms", "distances_Å": {"Mo–C": [2.351, 2.352, 2.361, 2.366, 2.375]}, "sum_of_those_bonds'_orders": 1.09, "ligand's_intrinsic_charge_e": -0.3, "ligand's_Bader_charge_e": -0.36, "electronic_energy_to_part_the_unrelaxed_fragments_kJ_per_mol": 552, "their_relaxation_afterwards_kJ_per_mol": {"the rest": -35, "the ligand": -21}}, "ceilings_on_the_rate": {"method": "A rough ceiling, as no path was searched: the equilibrium constant, times the rate at which the two products would rejoin if every collision of hard spheres 5 Å across did so, and at most kT/h. A barrier to rejoining, a change of spin or the need to line up makes the real rate lower, perhaps by powers of ten. It's the forward rate alone, in the high-pressure limit, so a small molecule at a reactor's pressure can be far slower, and a surface far faster. The rates aren't checked against measurements, and an error of 10 kJ/mol changes one 8-fold at 300 °C. The methods share their entropies, whose error can be tenfold too, and isn't in the spread.", "200 °C": {"log10_of_the_rate_per_s": {"ωB97M-V": -33.8, "PBE0-D3(BJ)": -31.7, "r²SCAN-D4": -30.2, "ωB97M(2)": -38.1, "CCSD(T)": -35.9}, "spread_across_methods_in_powers_of_ten": 7.9, "in_ωB97M-V": {"set_by": "the products' parting", "ΔH_kJ_per_mol": 498, "log10_of_the_prefactor_of_exp(−ΔH/RT)_per_s": 21.1}}, "300 °C": {"log10_of_the_rate_per_s": {"ωB97M-V": -24.2, "PBE0-D3(BJ)": -22.4, "r²SCAN-D4": -21.2, "ωB97M(2)": -27.7, "CCSD(T)": -25.9}, "spread_across_methods_in_powers_of_ten": 6.5, "in_ωB97M-V": {"set_by": "the products' parting", "ΔH_kJ_per_mol": 497, "log10_of_the_prefactor_of_exp(−ΔH/RT)_per_s": 21.1}}, "400 °C": {"log10_of_the_rate_per_s": {"ωB97M-V": -17.4, "PBE0-D3(BJ)": -15.9, "r²SCAN-D4": -14.9, "ωB97M(2)": -20.4, "CCSD(T)": -18.9}, "spread_across_methods_in_powers_of_ten": 5.6, "in_ωB97M-V": {"set_by": "the products' parting", "ΔH_kJ_per_mol": 496, "log10_of_the_prefactor_of_exp(−ΔH/RT)_per_s": 21.1}}}, "species": [{"species": "Mo(EtCp)(CO)2(NO)", "name": "dicarbonyl(ethylcyclopentadienyl)(nitrosyl)molybdenum", "formula": "C9H9MoNO3", "spin": "singlet", "spins_tried": ["singlet", "triplet", "quintet"], "starts_relaxed": {"by the learned potential": 46, "by DFT, until clearly higher": 10}, "in_PBE0-D3(BJ)": {"bonds_to_the_centre": [{"ligand": "EtCp", "count": 1, "binds": "by 5 of its 5 possible donor atoms", "distances_Å": {"Mo–C": [2.351, 2.352, 2.361, 2.366, 2.375]}, "sum_of_those_bonds'_orders": 1.09, "ligand's_intrinsic_charge_e": -0.3}, {"ligand": "CO", "count": 2, "distances_Å": {"Mo–C": 1.974}, "bond_order": 1.02, "relaxed_force_constant_N_per_m": 275, "ligand's_intrinsic_charge_e": -0.08}, {"ligand": "NO", "count": 1, "distances_Å": {"Mo–N": 1.801}, "bond_order": 1.5, "relaxed_force_constant_N_per_m": 520, "ligand's_intrinsic_charge_e": -0.15}], "angles_degrees": {"C–Mo–C": [88], "C–Mo–EtCp": [121, 122], "C–Mo–N": [91], "EtCp–Mo–N": [131]}, "centre's_charge_e": {"intrinsic": 0.6, "Bader": 1.44}, "dipole_moment_D": 4.1, "highest_filled_level_eV": -6.31, "orbital_gap_eV": 4.57, "zero_point_energy_kJ_per_mol": 437.1, "entropy_at_298_K_J_per_mol_K": 500, "strongest_harmonic_infrared_bands_[cm⁻¹,km/mol]": [[484, 62], [826, 54], [1827, 1339], [2044, 1158], [2110, 748]], "atoms_Å": "Mo 0.000 0.000 0.000; C -2.158 -0.231 0.941; C -2.334 0.088 -0.428; C -3.069 1.262 -0.995; C -3.085 2.491 -0.104; C -1.778 -0.986 -1.183; C -1.274 -1.957 -0.276; C -1.509 -1.492 1.035; H -2.470 0.378 1.775; H -2.642 1.510 -1.969; H -4.099 0.943 -1.192; H -3.575 2.289 0.850; H -3.628 3.305 -0.585; H -2.071 2.837 0.105; H -1.776 -1.060 -2.260; H -0.803 -2.890 -0.544; H -1.240 -2.001 1.948; C 0.312 1.632 -1.066; O 0.447 2.586 -1.684; C 1.588 -0.803 -0.864; O 2.495 -1.295 -1.357; N 1.005 0.637 1.351; O 1.613 1.035 2.258"}}, {"species": "Mo(CO)2(NO)", "name": "dicarbonyl(nitrosyl)molybdenum", "formula": "C2MoNO3", "spin": "doublet", "⟨S²⟩_in_ωB97M-V": 0.79, "spins_tried": ["doublet", "quartet"], "starts_relaxed": {"by the learned potential": 34, "by DFT, until clearly higher": 13}, "in_PBE0-D3(BJ)": {"bonds_to_the_centre": [{"ligand": "CO", "count": 2, "distances_Å": {"Mo–C": 1.928}, "bond_order": 1.25, "relaxed_force_constant_N_per_m": 271, "ligand's_intrinsic_charge_e": -0.14}, {"ligand": "NO", "count": 1, "distances_Å": {"Mo–N": 1.791}, "bond_order": 1.56, "relaxed_force_constant_N_per_m": 453, "ligand's_intrinsic_charge_e": -0.2}], "angles_degrees": {"C–Mo–C": [83], "C–Mo–N": [91, 98]}, "centre's_charge_e": {"intrinsic": 0.41, "Bader": 1.18}, "centre's_intrinsic_spin_population": 0.3, "dipole_moment_D": 5.1, "highest_filled_level_eV": -5.39, "orbital_gap_eV": 2.53, "zero_point_energy_kJ_per_mol": 62.4, "entropy_at_298_K_J_per_mol_K": 371, "strongest_harmonic_infrared_bands_[cm⁻¹,km/mol]": [[494, 45], [598, 7], [1780, 1287], [1995, 1259], [2076, 725]], "atoms_Å": "Mo 0.000 0.000 0.000; C 1.695 -0.723 -0.566; O 2.738 -1.161 -0.782; C 1.045 1.572 0.363; O 1.696 2.487 0.605; N 0.067 -0.492 1.721; O 0.404 -0.795 2.799"}}, {"species": "EtCp", "name": "ethylcyclopentadienyl radical", "formula": "C7H9", "smiles": "CCC1=CC=C[CH]1", "spin": "doublet", "⟨S²⟩_in_ωB97M-V": 0.765}], "notes_on_the_results": {"doubts": ["The reaction energy by ωB97M(2) lies 39 kJ/mol outside the range of ωB97M-V, PBE0-D3(BJ) and r²SCAN-D4. Either side may be wrong, as where one determinant describes a species badly.", "CCSD(T) is unsure for Mo(CO)2(NO), whose T1 diagnostic is 0.048.", "The DFT code warned of Mo(CO)2(NO) in CCSD(T) (reference not lowest), so that method's value is less sure."]}, "run_times": ["search over shapes, conformers and spins, with the learned potential OrbMol-v2, 3 runs (7 to 23 atoms): 31 to 284 s each on 4 vCPUs (AMD EPYC).", "PBE0-D3(BJ) relaxations and vibrations, in the DFT code (23 atoms): 1,857 s on 16 vCPUs (AMD EPYC).", "single points in four functionals, with PBE0's charges and bond orders, in the DFT code (23 atoms): 168 s on 16 vCPUs (AMD EPYC).", "PBE0-D3(BJ) relaxations and vibrations, in the DFT code (7 atoms): 2,492 s on 4 vCPUs (AMD EPYC).", "single points in four functionals, with PBE0's charges and bond orders, in the DFT code (7 atoms): 97 s on 4 vCPUs (AMD EPYC).", "PBE0-D3(BJ) relaxations and vibrations, in the DFT code (16 atoms): 40 s on 8 vCPUs (AMD EPYC).", "single points in four functionals, with PBE0's charges and bond orders, in the DFT code (16 atoms): 56 s on 8 vCPUs (AMD EPYC).", "PBE0 single points without and with spin–orbit coupling, in the DFT code (23 atoms): 33 s on 8 vCPUs (Intel Xeon).", "CCSD(T) in a triple-zeta basis, and MP2 in a quadruple-zeta one, in the DFT code (23 atoms): 57 s on one H200.", "PBE0 single points without and with spin–orbit coupling, in the DFT code, 2 runs (7 to 16 atoms): 39 to 65 s each on 4 vCPUs (AMD EPYC).", "CCSD(T) in a triple-zeta basis, and MP2 in a quadruple-zeta one, in the DFT code, 3 runs (7 to 16 atoms): 399 to 914 s each on 16 vCPUs (AMD EPYC).", "PBE0-D3(BJ) single points of the two unrelaxed fragments, in the DFT code (7 atoms): 15 s on 8 vCPUs (Intel Xeon)."]}